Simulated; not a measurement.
{"formula": "CeNiSiH2", "space_group": "P6_3/mmc", "property": "magnetic ground state among collinear orders", "method": {"name": "r²SCAN", "program": "dft", "known_error": "On compounds of Ce, Yb and the actinides in our tests, it told rightly whether a magnet has a net moment or is an antiferromagnet in 29 of 41, and gave moments to 30 of 43 that have no magnetic order. Its competing phases and elements may have used any of our builds. Put on one zero, their energies agreed within 0.13 meV per atom in nine of ten, but about one magnetic run in fifty ended in another state."}, "notes": ["The moments are spins alone, and a site's is that within a sphere whose radius is about 0.4 of its atom's shortest bond.", "r²SCAN leaves the 4f electron of trivalent Ce at the Fermi level, which can make an insulator a metal. A partly filled 4f shell has several states in r²SCAN, and a calculation can end in one that is up to 0.1 eV per atom above the lowest.", "The moment on Ce is the spin alone, without the orbital moment, which opposes the spin and is usually larger."], "caution": "Some of these results are doubtful; see the notes after them.", "values": {"magnetic_order": "antiferromagnetic", "kind_of_order_is_decided_in_this_method": true, "net_moment_μB_per_formula_unit": 0.0, "site_moments_μB": {"Ce": [0.38, -0.38]}, "list_of_orders": [{"order": "the ground state's order (spins opposed in none of the Ce–Ce pairs at 4.03 Å, 2/3 at 4.08 Å and 2/3 at 7.07 Å)", "energy_meV_per_magnetic_atom": -5.8}, {"order": "spins opposed in none of the Ce–Ce pairs at 4.03 Å, 2/3 at 4.08 Å and 1/3 at 7.07 Å", "energy_meV_per_magnetic_atom": -5.7}, {"order": "spins opposed in half of the Ce–Ce pairs at 4.03 Å, 2/3 at 4.08 Å and 2/3 at 7.07 Å", "energy_meV_per_magnetic_atom": -2.1}, {"order": "spins opposed in all of the Ce–Ce pairs at 4.03 Å, 2/3 at 4.08 Å and 2/3 at 7.07 Å", "energy_meV_per_magnetic_atom": -1.9}, {"order": "no moments", "energy_meV_per_magnetic_atom": 0}]}, "structure": {"cell": {"a": 4.081, "c": 8.057}, "sites": [["Ce", "2a", 0, 0, 0], ["Ni", "2c", "1/3", "2/3", 0.25], ["Si", "2d", "1/3", "2/3", 0.75], ["H", "4f", "1/3", "2/3", 0.0522]], "relaxed_in": "r²SCAN", "starting_structure": "a calculated one, made by putting other elements into a structure from the Materials Project or the Crystallography Open Database and relaxing it with the learned potential PET-OMat"}, "ground_state": {"method": "r²SCAN", "program": "dft", "energy_above_hull_meV_per_atom": 7}, "notes_on_the_results": {"notes": ["By their coarse meshes of k-points, the list's energies can be several meV off.", "Spins are parallel out to 4.03 Å, and opposed in 2/3 of the Ce–Ce pairs at 4.08 Å and in 2/3 at 5.73 Å. The spins form alternating (100) layers, 3.5 Å apart. Only some starts reach its moments, and DFT often gives such a metal moments that the real one lacks, so this one's may not be real.", "This is the lowest state found from ten collinear starts. The list's distances and energies, per Ce, are from rougher runs with fewer k-points, on the structure relaxed from parallel spins. With the full k-points, and relaxed only where that promised a gain, this state lies 5.8 meV per Ce below the state without moments. Relaxing this order promised next to no gain, so its structure is the one to which the parallel start relaxed."]}}